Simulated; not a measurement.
{"formula": "Cs3CeEr3Se8", "space_group": "R-3m", "property": "effective masses", "method": {"name": "r²SCAN+rVV10 without spin–orbit coupling or phonons, as the bare bands' conductivity masses, averaged over each edge's carriers at 300 K", "program": "Our DFT code and BoltzTraP2 26.3.1"}, "notes": ["A carrier's mass is the harmonic mean over directions.", "The distance to the next band is the least at one k-point, among the states within 0.1 eV of the edge.", "A density-of-states mass gives the effective density of states at 300 K, and can lie under the conductivity mass where a band isn't parabolic.", "Real 4f levels, which are left out, can lie within the gap, and then take the place of a band edge.", "Spin–orbit coupling splits a degenerate valence top, and can make the holes' density-of-states mass lighter.", "Values are capped at 50 mₑ. A heavier mass is only rough, and the interpolation's noise can make it far too light.", "Coordinates of k are in the reciprocal axes of the conventional cell.", "The remaining notes are on the crystal's structure and ground state.", "Er is calculated as trivalent, with its 4f electrons held in the core, so their moment and levels are left out. Its PAW file is pslibrary's, regenerated with an added f projector that was set by agreement with VASP.", "r²SCAN leaves the 4f electron of trivalent Ce at the Fermi level, which can make an insulator a metal. A partly filled 4f shell has several states in r²SCAN, and a calculation can end in one that is up to 0.1 eV per atom above the lowest."], "caution": "Some of these results are doubtful; see the notes after them.", "values": {"electron_mass_mₑ": "over 50", "electron_masses_by_direction_mₑ": {"in the ab plane": "over 50", "along c": "over 50"}, "electron_density_of_states_mass_mₑ": 27, "effective_density_of_conduction_states_at_300_K_per_cm3": 3.4e+21, "conduction_bottom_at": "zone-boundary point k = (0, 0, 1.5)", "distance_to_the_next_conduction_band_eV": 0.18, "hole_mass_mₑ": 1.1, "hole_masses_by_direction_mₑ": {"in the ab plane": 0.74, "along c": 12}, "hole_density_of_states_mass_mₑ": 2.4, "effective_density_of_valence_states_at_300_K_per_cm3": 9.2e+19, "valence_top_at": "Γ", "distance_to_the_next_valence_band_eV": 0.0}, "structure": {"cell": {"a": 8.275, "c": 25.262}, "sites": [["Cs", "9d", 0.5, 0, 0.5], ["Ce", "3a", 0, 0, 0], ["Er", "9e", 0.5, 0, 0], ["Se", "6c", 0, 0, 0.2722], ["Se", "18h", 0.1654, 0.8346, 0.6053]], "relaxed_in": "r²SCAN+rVV10", "starting_structure": "a calculated one from the Alexandria database"}, "ground_state": {"method": "r²SCAN+rVV10", "program": "our DFT code", "energy_above_hull_meV_per_atom": 13, "magnetic_order_without_the_4f_moments_of_Er": "none"}, "notes_on_the_results": {"notes": ["The conduction band comes within 0.02 eV of its bottom at Γ too.", "Electrons, whose edge lies at the zone-boundary point k = (0, 0, 1.5): 1600 mₑ in the ab plane and 3600 along c, with a harmonic mean of 2000. Their band comes within 0.02 eV of that edge at Γ, where the gap counts as direct. Their density-of-states mass, with all bands and valleys, is 26.5 mₑ. At the edge's own wavevector, the next band lies 0.21 eV higher. Among the states within 0.1 eV of the edge, that vertical distance falls to about 0.18 eV.", "Two bands meet at the valence top, to within 5 meV.", "HSE06 puts a band edge in another valley, so the masses may differ from these.", "The gap of these bands, 1.04 eV, is well under HSE06's, 1.92, so their edges may be other states than the real ones, or have other shapes.", "The conduction band may be cerium's 4f, which r²SCAN misplaces.", "The remaining notes are on the crystal's structure and ground state.", "At its size, the gap in r²SCAN+rVV10 is typically 20 to 40% too narrow, by our tests, and can be under half the real one.", "Its Ce comes out tetravalent, with no moment, which is doubtful in a compound without N, O, F or Cl: in our tests Ce was trivalent in all 30 such compounds that had a gap and a measured structure, though most of their formulas ask for that. So the real crystal, if it exists, may have moments on Ce, and then a narrower gap or none, whatever the method's usual error."], "on_the_method": {"known_error": "We have no test on bands as narrow as its electrons', whose masses depend strongly on the functional, and whose real carriers often hop as small polarons."}}, "run_times": {"this_property": ["Our DFT code, r²SCAN+rVV10 single point with band energies, 6 runs (15 atoms, 25 k-points): from 8 s (bands at 17 k-points) to 53 s (bands at 320 k-points) on 16 vCPUs (Intel Xeon), summing to 3.2 min.", "Our DFT code, r²SCAN+rVV10 single point with band energies (15 atoms, 25 k-points, bands at 1 k-point): 15 s on 4 vCPUs (Intel Xeon).", "BoltzTraP2, band interpolation and Boltzmann transport (15 atoms, 12 bands, 486 irreducible k-points): 12 s on 4 vCPUs (AMD EPYC).", "Together these used 53 vCPU-minutes."]}}